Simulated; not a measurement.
{"series": "Ions by the loss of Me from SiMe₃₋ₙ(OEt)ₙ, in the gas", "what_changes": "the number of Me ligands that OEt replaces, n", "about": "These values are gathered from the members' own records, and the series may have further members that aren't given here. A pair of members is compared in the methods that have both. The methods disagree on it if two put it in opposite orders, each by more than any stated margin, and it's otherwise too close to tell if one is within that margin. Signs are counted likewise. A percentage is null where the mean size is within the margin. Agreement between methods doesn't show that they're right.", "quantities": [{"quantity": "the threshold at 0 K of dissociative attachment, with the electron on what is lost, in eV", "methods_and_checks": ["A threshold is the least energy that an electron has to bring for the parts at rest, with no barrier or resonance calculated, and a negative one means that the step gives out energy. Single points in PySCF, in a triple-zeta basis with diffuse functions (quadruple zeta for CCSD(T)), on ωB97X-D3(BJ) structures, with a shared spin–orbit shift and, unless the value is vertical, zero-point energy. A member may never have been made. Each ion has the lowest form that any start reached. Other isomers weren't searched for, and may lie lower. Thresholds of attachment aren't checked against measurements."], "members": [{"member": "e⁻ + SiMe3 → SiMe2 + CH3⁻", "ωB97M-V": 2.52, "PBE0-D3(BJ)": 2.91, "r²SCAN-D4": 2.93, "B2GP-PLYP-D3(BJ)": 2.73, "CCSD(T)": 2.59}, {"member": "e⁻ + SiMe2(OEt) → SiMe(OEt) + CH3⁻", "ωB97M-V": 2.02, "PBE0-D3(BJ)": 2.4, "r²SCAN-D4": 2.42, "B2GP-PLYP-D3(BJ)": 2.23, "CCSD(T)": 2.1}, {"member": "e⁻ + SiMe(OEt)2 → Si(OEt)2 + CH3⁻", "ωB97M-V": 1.52, "PBE0-D3(BJ)": 1.91, "r²SCAN-D4": 1.93, "B2GP-PLYP-D3(BJ)": 1.73, "CCSD(T)": 1.61}], "agreement": {"margin": 0.05, "all methods": {"on_each_member's_sign": {"agree": 3, "disagree": 0}, "on_each_pair's_order": {"agree": 3, "disagree": 0}}, "PBE0-D3(BJ) against ωB97M-V": {"on_each_member's_sign": {"agree": 3, "disagree": 0}, "on_each_pair's_order": {"agree": 3, "disagree": 0}, "mean_difference": 0.387, "mean_absolute_difference_as_percent_of_the_mean_size": 19.1, "mean_absolute_difference_in_changes_between_members_as_percent_of_their_mean_size": 1.0}, "r²SCAN-D4 against ωB97M-V": {"on_each_member's_sign": {"agree": 3, "disagree": 0}, "on_each_pair's_order": {"agree": 3, "disagree": 0}, "mean_difference": 0.407, "mean_absolute_difference_as_percent_of_the_mean_size": 20.1, "mean_absolute_difference_in_changes_between_members_as_percent_of_their_mean_size": 1.0}, "B2GP-PLYP-D3(BJ) against ωB97M-V": {"on_each_member's_sign": {"agree": 3, "disagree": 0}, "on_each_pair's_order": {"agree": 3, "disagree": 0}, "mean_difference": 0.21, "mean_absolute_difference_as_percent_of_the_mean_size": 10.4, "mean_absolute_difference_in_changes_between_members_as_percent_of_their_mean_size": 0.0}, "CCSD(T) against ωB97M-V": {"on_each_member's_sign": {"agree": 3, "disagree": 0}, "on_each_pair's_order": {"agree": 3, "disagree": 0}, "mean_difference": 0.08, "mean_absolute_difference_as_percent_of_the_mean_size": 4.0, "mean_absolute_difference_in_changes_between_members_as_percent_of_their_mean_size": 2.0}}}, {"quantity": "the threshold at 0 K of dissociative ionisation, in eV", "methods_and_checks": ["A threshold is the least energy that an electron has to bring for the parts at rest, with no barrier or resonance calculated, and a negative one means that the step gives out energy. Single points in PySCF, in a triple-zeta basis with diffuse functions (quadruple zeta for CCSD(T)), on ωB97X-D3(BJ) structures, with a shared spin–orbit shift and, unless the value is vertical, zero-point energy. A member may never have been made. Each ion has the lowest form that any start reached. Other isomers weren't searched for, and may lie lower. The check that follows covers only the members that are marked as within it. On 16 measured thresholds of dissociative ionisation (of halomethanes, three hydrides and three carbonyls), ωB97M-V is off by a mean of 0.25 eV (2.1%), which passes the limit of 3% that was set beforehand, as do its trends."], "members": [{"member": "e⁻ + SiMe3 → SiMe2⁺ + CH3 + 2 e⁻", "ωB97M-V": 10.32, "PBE0-D3(BJ)": 10.4, "r²SCAN-D4": 10.28, "B2GP-PLYP-D3(BJ)": 10.32, "CCSD(T)": 10.49}, {"member": "e⁻ + SiMe2(OEt) → SiMe(OEt)⁺ + CH3 + 2 e⁻", "ωB97M-V": 9.91, "PBE0-D3(BJ)": 9.98, "r²SCAN-D4": 9.83, "B2GP-PLYP-D3(BJ)": 9.88, "CCSD(T)": 10.04}, {"member": "e⁻ + SiMe(OEt)2 → Si(OEt)2⁺ + CH3 + 2 e⁻", "ωB97M-V": 9.94, "PBE0-D3(BJ)": 9.99, "r²SCAN-D4": 9.81, "B2GP-PLYP-D3(BJ)": 9.9, "CCSD(T)": 10.06}], "agreement": {"margin": 0.05, "all methods": {"on_each_member's_sign": {"agree": 3, "disagree": 0}, "on_each_pair's_order": {"agree": 2, "disagree": 0, "too_close_to_tell": 1}}, "PBE0-D3(BJ) against ωB97M-V": {"on_each_member's_sign": {"agree": 3, "disagree": 0}, "on_each_pair's_order": {"agree": 2, "disagree": 0, "too_close_to_tell": 1}, "mean_difference": 0.0667, "mean_absolute_difference_as_percent_of_the_mean_size": 0.7, "mean_absolute_difference_in_changes_between_members_as_percent_of_their_mean_size": 7.3}, "r²SCAN-D4 against ωB97M-V": {"on_each_member's_sign": {"agree": 3, "disagree": 0}, "on_each_pair's_order": {"agree": 2, "disagree": 0, "too_close_to_tell": 1}, "mean_difference": -0.0833, "mean_absolute_difference_as_percent_of_the_mean_size": 0.8, "mean_absolute_difference_in_changes_between_members_as_percent_of_their_mean_size": 22.0}, "B2GP-PLYP-D3(BJ) against ωB97M-V": {"on_each_member's_sign": {"agree": 3, "disagree": 0}, "on_each_pair's_order": {"agree": 2, "disagree": 0, "too_close_to_tell": 1}, "mean_difference": -0.0233, "mean_absolute_difference_as_percent_of_the_mean_size": 0.2, "mean_absolute_difference_in_changes_between_members_as_percent_of_their_mean_size": 9.8}, "CCSD(T) against ωB97M-V": {"on_each_member's_sign": {"agree": 3, "disagree": 0}, "on_each_pair's_order": {"agree": 2, "disagree": 0, "too_close_to_tell": 1}, "mean_difference": 0.14, "mean_absolute_difference_as_percent_of_the_mean_size": 1.4, "mean_absolute_difference_in_changes_between_members_as_percent_of_their_mean_size": 12.2}}}, {"quantity": "the threshold at 0 K of dissociative attachment, with the electron on what remains, in eV", "methods_and_checks": ["A threshold is the least energy that an electron has to bring for the parts at rest, with no barrier or resonance calculated, and a negative one means that the step gives out energy. Single points in PySCF, in a triple-zeta basis with diffuse functions (quadruple zeta for CCSD(T)), on ωB97X-D3(BJ) structures, with a shared spin–orbit shift and, unless the value is vertical, zero-point energy. A member may never have been made. Each ion has the lowest form that any start reached. Other isomers weren't searched for, and may lie lower. Thresholds of attachment aren't checked against measurements."], "members": [{"member": "e⁻ + SiMe3 → SiMe2⁻ + CH3", "ωB97M-V": 2.25, "PBE0-D3(BJ)": 2.28, "r²SCAN-D4": 2.14, "B2GP-PLYP-D3(BJ)": 2.27, "CCSD(T)": 2.2}, {"member": "e⁻ + SiMe2(OEt) → SiMe(OEt)⁻ + CH3", "ωB97M-V": 2.09, "PBE0-D3(BJ)": 2.11, "r²SCAN-D4": 2.0, "B2GP-PLYP-D3(BJ)": 2.13, "CCSD(T)": 2.06}, {"member": "e⁻ + SiMe(OEt)2 → Si(OEt)2⁻ + CH3", "ωB97M-V": 1.88, "PBE0-D3(BJ)": 1.92, "r²SCAN-D4": 1.82, "B2GP-PLYP-D3(BJ)": 1.95, "CCSD(T)": 1.89}], "agreement": {"margin": 0.05, "all methods": {"on_each_member's_sign": {"agree": 3, "disagree": 0}, "on_each_pair's_order": {"agree": 3, "disagree": 0}}, "PBE0-D3(BJ) against ωB97M-V": {"on_each_member's_sign": {"agree": 3, "disagree": 0}, "on_each_pair's_order": {"agree": 3, "disagree": 0}, "mean_difference": 0.03, "mean_absolute_difference_as_percent_of_the_mean_size": 1.4, "mean_absolute_difference_in_changes_between_members_as_percent_of_their_mean_size": 5.4}, "r²SCAN-D4 against ωB97M-V": {"on_each_member's_sign": {"agree": 3, "disagree": 0}, "on_each_pair's_order": {"agree": 3, "disagree": 0}, "mean_difference": -0.0867, "mean_absolute_difference_as_percent_of_the_mean_size": 4.2, "mean_absolute_difference_in_changes_between_members_as_percent_of_their_mean_size": 13.5}, "B2GP-PLYP-D3(BJ) against ωB97M-V": {"on_each_member's_sign": {"agree": 3, "disagree": 0}, "on_each_pair's_order": {"agree": 3, "disagree": 0}, "mean_difference": 0.0433, "mean_absolute_difference_as_percent_of_the_mean_size": 2.1, "mean_absolute_difference_in_changes_between_members_as_percent_of_their_mean_size": 13.5}, "CCSD(T) against ωB97M-V": {"on_each_member's_sign": {"agree": 3, "disagree": 0}, "on_each_pair's_order": {"agree": 3, "disagree": 0}, "mean_difference": -0.0233, "mean_absolute_difference_as_percent_of_the_mean_size": 1.4, "mean_absolute_difference_in_changes_between_members_as_percent_of_their_mean_size": 16.2}}}]}